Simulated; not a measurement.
{"formula": "Rh8Al", "space_group": "I4/mmm", "property": "optical response and colour of a metal", "method": {"name": "r²SCAN", "program": "dft", "known_error": "In our tests on 21 metals, its reflectance near 633 nm missed the measured one by 4 percentage points in the median, but by 19 to 28 in copper, TiN and AuAl₂, and in an earlier test by 38 in VN."}, "notes": ["The spectrum is that of independent particles, without local fields or spin–orbit coupling. The free electrons' damping isn't calculated, but taken as 0.1 eV. The transitions between bands are smeared by 0.1 eV, and their lifetimes, which would smooth peaks and dips, are left out.", "A reflectance is a flat surface's at normal incidence, and the colour is that of its mirror reflection in daylight. They and ε are means over polarisations. The film is free-standing and has that mean ε, and the sunlight is AM1.5G. The sphere is far smaller than the wavelength, and a value for a range is a mean over photon energy.", "These are the figures of the magnetic order that is given, and can change much with that order. The plasma energy and colour can be far off if the moments are false.", "The lowest plasmon is taken as the first energy at which ε₁ rises through zero with an ε₂ under 2, or under 5 if that zero is sharp. The strongest peak of energy loss can lie far higher. Over 8 eV ε₁ often grazes zero, so the plasmon can be many eV wide, and another zero could have counted. Its energy hasn't been tested against measurement."], "caution": "The crystal's structure or ground state is in some doubt; see the notes after the results.", "structure": {"cell": {"a": 8.06, "c": 3.807}, "sites": [["Rh", "8h", 0.3332, 0.3332, 0], ["Rh", "8i", 0.332, 0, 0], ["Al", "2a", 0, 0, 0]], "relaxed_in": "r²SCAN", "starting_structure": "a calculated one from the Open Quantum Materials Database"}, "values": {"unscreened_plasma_energy_of_free_electrons_eV": 4.66, "least_unscreened_plasma_energy_over_polarisations_eV": 4.51, "polarisation_of_plasmon_and_onset": "none, as they are those of the mean ε", "lowest_plasmon_eV": 22.66, "interband_onset_eV": null, "reflectance_percent": {"450 nm": 72, "550 nm": 75, "633 nm": 77, "650 nm": 77}, "permittivity_at_633_nm": {"ε1": -25, "ε2": 28}, "interband_ε2": {"0.5 eV": 235, "0.75 eV": 115, "1 eV": 78, "1.25 eV": 59, "1.5 eV": 44, "2 eV": 28, "3 eV": 15, "5 eV": 5.2}, "plasmonic_quality_−ε1/ε2_at_633_nm": 0.87, "colour_CIELAB": {"L*": 90, "a*": -1, "b*": 3, "C*": 3}, "sunlight_absorbed_by_an_opaque_piece_percent": 21, "daylight_through_a_10_nm_film_percent": 13, "width_of_hyperbolic_range_eV": 0.0, "absorption_of_a_small_sphere_in_water_um2_per_um3": {"400 to 700 nm": 8.8, "700 to 1350 nm": 1.8}, "mean_interband_ε2_from_800_to_2500_nm": 93}, "ground_state": {"method": "r²SCAN", "program": "dft", "energy_above_hull_meV_per_atom": 72, "magnetic_order": "ferromagnetic", "kind_of_order_is_decided_in_this_method": false}, "notes_on_the_results": {"notes": ["The free electrons' plasma energy is 4.66 eV (4.5 across c and 5.0 along c). The mean ε₁ first rises through zero at 8.47 eV, but with an ε₂ of 2.3 that is too damped to count as a plasmon. With such a loss a zero counts only if its width is under a fifth of its energy, and this one's width is 7.75 eV. The lowest zero that is sharp, or has little loss, is the plasmon at 22.66 eV.", "The mean ε₂ of the transitions between bands is already over 1 at 0.3 eV, the lowest energy that is looked at, so no onset is given. A clear window, in which it stays under 1 just above the plasmon, is looked for only where the plasmon lies under 5 eV.", "At 633 nm, depending on the polarisation, it reflects 75% across c and 80% along c, a contrast of 4 points by the unrounded values.", "The absorption of a small sphere of it in water has no strong, clear peak between 0.5 and 5 eV, but rises to 94 μm² per μm³ by 5 eV. The sphere's plasmon needs ε₁ near −3.5 and a small ε₂.", "The remaining notes are on the crystal's structure and ground state.", "The magnetic order is undecided, since the lowest states are too close to rank with confidence. DFT often gives a metal weak moments that the real one lacks, so this one's may not be real."]}, "run_times": {"this_property": ["r²SCAN single point with independent-particle optics (9 atoms, 648 k-points, 154 bands, k·p interpolation between the k-points, spin-polarised): 3.7 min on 4 vCPUs (AMD EPYC)."]}}